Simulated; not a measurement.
{"formula": "ZrTaNb3", "space_group": "Cmcm", "property": "Bader charges", "method": {"name": "r²SCAN, with Bader's analysis of the density", "program": "our DFT code", "known_error": "In our tests on over 100 crystals, our DFT code's and VASP's mean charges of an element differed by 0.01 e in the median, and by about 0.3 e at most, in perchlorates, where our DFT code's match a calculation with all the electrons."}, "notes": ["Sites are numbered by element in the order of the structure's list, and are given only where an element's atoms differ by 0.05 e or more.", "A Bader charge is not an oxidation state: in a salt it's usually smaller, and in an alloy it also counts how the atoms share the space.", "Our own script averages the atoms' charges, and gives any maximum of the density on a bond between two like atoms of a non-metal or metalloid to those atoms.", "Electrons between the atoms, as in an electride, count as an atom's unless the density has a maximum there.", "The values leave out spin–orbit coupling."], "values": {"mean_charges_e": {"Zr": 0.73, "Ta": -0.12, "Nb": -0.2}, "charges_of_unlike_sites_e": {"Nb1": -0.38, "Nb2": -0.1, "Nb3": -0.12}, "mean_basin_volumes_Å3": {"Zr": 16.8, "Ta": 19.1, "Nb": 19.5}}, "structure": {"cell": {"a": 4.7, "b": 16.944, "c": 4.744}, "sites": [["Zr", "4c", 0, 0.0535, 0.25], ["Ta", "4c", 0, 0.2496, 0.25], ["Nb", "4c", 0, 0.4438, 0.25], ["Nb", "4c", 0, 0.6546, 0.25], ["Nb", "4c", 0, 0.8459, 0.25]], "relaxed_in": "r²SCAN", "starting_structure": "a calculated one from the Alexandria database"}, "ground_state": {"method": "r²SCAN", "program": "our DFT code", "energy_above_hull_meV_per_atom": 72, "magnetic_order": "none"}, "run_times": {"this_property": ["Our DFT code, r²SCAN single point with Bader charges (10 atoms, 540 k-points): 26 s on 4 vCPUs (AMD EPYC)."]}}